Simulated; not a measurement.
{"formula": "NiPdCuAl", "space_group": "I-4m2", "property": "electric field gradients and quadrupole couplings", "method": {"name": "r²SCAN", "program": "our DFT code", "known_error": "In our tests on 74 crystals, 83 quadrupole couplings of various elements lay typically 10% from the measured ones, and within 25% four times in five, though small ones can be far off."}, "notes": ["The gradients are for atoms at rest. Vzz is the tensor's principal value of largest size. A coupling is the size of eQVzz/h, for the isotope's tabulated quadrupole moment Q (Stone, IAEA, INDC(NDS)-0833, 2021).", "The gradient at Pd is what is left of large parts that cancel. In our repeats of gradients over 0.3 × 10²¹ V/m² that passed our other checks, our DFT code's and VASP's sizes differed by over a quarter at 3 of 36 sites of Pd and 12 of 55 of Pt.", "The gradient at Ni is less sure than the known error says. In our repeats of gradients over 0.3 × 10²¹ V/m² that passed our other checks, our DFT code's and VASP's sizes differed by over a quarter at 17 of 48 sites of Ni and 12 of 44 of Ir, against 4% of all others."], "caution": "Some of these results are doubtful; see the notes after them.", "structure": {"cell": {"a": 3.86, "c": 6.702}, "sites": [["Ni", "2a", 0, 0, 0], ["Pd", "2b", 0, 0, 0.5], ["Cu", "2c", 0, 0.5, 0.25], ["Al", "2d", 0, 0.5, 0.75]], "relaxed_in": "r²SCAN", "starting_structure": "a calculated one from the Alexandria database"}, "values": {"sites": {"Ni": {"Vzz_1e21_V_per_m2": 3.2, "asymmetry": 0.0, "isotope": "61Ni", "quadrupole_coupling_size_MHz": 12.5, "highest_NQR_line_MHz": 6.26}, "Pd": {"Vzz_1e21_V_per_m2": 5.25, "asymmetry": 0.0, "isotope": "105Pd", "quadrupole_coupling_size_MHz": 83.7, "highest_NQR_line_MHz": 25.1}, "Cu": {"Vzz_1e21_V_per_m2": -1.91, "asymmetry": 0.0, "Vzz_axis": "along c", "isotope": "63Cu", "quadrupole_coupling_size_MHz": 10.1, "highest_NQR_line_MHz": 5.07}, "Al": {"Vzz_1e21_V_per_m2": -0.65, "asymmetry": 0.0, "isotope": "27Al", "quadrupole_coupling_size_MHz": 2.31, "highest_NQR_line_MHz": 0.694}}}, "ground_state": {"method": "r²SCAN", "program": "our DFT code", "energy_above_hull_meV_per_atom": 40, "magnetic_order": "none"}, "notes_on_the_results": {"notes": ["By Löwdin's projections, Cu's d orbitals hold 9.74 electrons, and dxy + dx²−y² − (dxz + dyz)/2 − dz² is −0.02, with z along the axis of Vzz. These counts move charge from anions to cations, so they compare only between sites with like neighbours, and to about 0.03 electron. A positive imbalance makes Vzz more positive, but uneven p orbitals, which aren't counted, often outweigh it.", "At Ni, Pd and Al, a coarser mesh of k-points may change the gradient by up to a quarter, or by 0.04 × 10²¹ V/m² where it is small."]}, "run_times": {"this_property": ["Our DFT code, r²SCAN single point with electric field gradients (4 atoms, 21,296 k-points): 67 s on 16 vCPUs (Intel Xeon).", "Our DFT code, r²SCAN single point with electric field gradients (4 atoms, 7,776 k-points): 70 s on 4 vCPUs (Intel Xeon).", "Our DFT code, r²SCAN single point (4 atoms, 4,500 k-points): 54 s on 4 vCPUs (Intel Xeon).", "Together these used 26 vCPU-minutes."]}}